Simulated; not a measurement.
{"step": "IrF6* → IrF5* + F*", "covered_by": "C2H5*, 4 in the cell, or 3.9 a nm²", "face": "IrAl(110)", "about": "Part of a network of reactions for the thermal atomic layer deposition of IrAl on itself. The slab was cut from the crystal at rev-vdW-DF2's lattice (a = 3.006 Å), and is 6.5 Å thick, with its lowest 50% of atoms held and Al and Ir outermost. In rev-vdW-DF2 it had the lowest surface energy, by only 1 to 3%, of 8 endings of 5 low-index faces that aren't polar, each in its smallest cell, at chemical potentials midway between those of the film's equilibria with its two neighbouring solids. In rev-vdW-DF2's tests of this slab with Cl, CO and an adatom, a finer k-mesh than the energies' moved an energy of adsorption by up to 0.04 eV (2.2%), a wider cell (where the site was the same) by 0.02 eV (1.0%), and more held layers by 0.08 eV (4.1%), where the percentages are of those energies' mean size.", "method": "Plane-wave PAW DFT in our DFT code. rev-vdW-DF2 made the structures and vibrations, from starts that learned potentials proposed, and r²SCAN+rVV10, optB88-vdW and RPBE are single points on those structures. optB88-vdW is close kin to rev-vdW-DF2, so their agreement shows little. RPBE has no dispersion, so it binds large fragments too weakly, to the slab and to each other. A star marks what is adsorbed. Energies are electronic, with no zero-point energy unless they say so. PET-MAD ran with D3 dispersion. The slab is Al32Ir32, with its lowest 32 atoms held, in a cell of 1.02 nm² by 25 Å, with a dipole correction. Its k-mesh is 2×2 shifted for structures and 3×3 for energies, which are extrapolated from a Gaussian smearing of 0.2 eV. Each energy had a search for lower electronic states. rev-vdW-DF2's also tested for a magnet, and the other methods have spin only where it found one. In a bond or a structure the slab's atoms are marked (s) and the layer's (l), and z is from the slab's highest atom under the layer alone. Atoms count as bonded within 1.22 times the sum of their covalent radii plus 0.1 Å, and hollows of different stacking aren't told apart. Wavenumbers are with the slab held still, so by the reduced mass the stretch of a bond to one of its atoms is too low, by up to about half where that atom is much the lighter. The layer is held still too, so the stretch of a heavy atom's bond to one of its light atoms can be several times too low. The layer's copies are spectators, and whatever the equation names is added to them. Every structure has that same count, which stay whole on the slab but are arranged anew, and its energy is taken against the layer alone, as its own search arranged it, which needn't be the lowest way. What is added can squeeze the spectators into the rest of a small cell, which can cost more than on a wide face at this coverage. Only a metal atom that is added, bare or in a complex, may bond to spectators, and not if one of its ligands is their like. Any other bond to one counts as another species, and so as another step. Whether such a layer would form, or last at a process's temperature, isn't tested here. Each reactant and product is at its lowest found, in a cell of its own with the whole layer. But IrF6* was sought by landing the free molecule, so a lower form may lie behind a barrier. A path may pass through such a form, and the values still count from the given one.", "the_layer_alone_in_rev-vdW-DF2": {"copies_by_their_bonds": {"C to 1 Ir": 4}}, "search": "The learned potential PET-MAD began 18 scans and 40 guesses with the bonds half made, tried tops in 64 further arrangements of the spectators, and refined the lowest. DFT tried 3 of its lowest paths, and a lower one may exist. Moves between sites, of the spectators too, are taken to be faster than the step.", "known_errors": ["Against 15 barriers of small molecules on Ru, Rh, Ir and NiAl, derived from measurements (three are those of functionals that match molecular beams, one of them RPBE), the mean absolute error was 0.41 eV (46% of the mean size) in rev-vdW-DF2, 0.50 (55%) in r²SCAN+rVV10, 0.35 (39%) in optB88-vdW and 0.16 (18%) in RPBE. On average rev-vdW-DF2 put the 7 from the gas 0.56 eV (77%) too low, the 5 splittings on the surface 0.29 eV (31%) too low and the 3 recombinations 0.28 eV (22%) too high. In rev-vdW-DF2, 29 differences between them of over 0.2 eV (0.87 on average) were 58% off, and 86% had the right sign. So rev-vdW-DF2 missed our pass mark (0.2 eV and 25%, with differences under 50% off and 85% right in sign). RPBE met it. Trends between faces are barely tested. No measured case had a halogen, a precursor or a large ligand, or was on Mo or a silicide.", "In all 26 whole reactions that were checked against tabulated enthalpies (of metal halides, carbonyls and RuO₄), all four methods put the way from the gaseous precursor to the film too far uphill, by a mean 1.6 to 1.9 eV a molecule (47% to 57% of the mean size). Their spread doesn't show this error, and how it's shared among the steps is unknown.", "That check is of clean faces. Among spectators only two values were checked, water's binding among O on Ru and CO's barrier to burning among O on Rh (with 0.44 of a layer, against the measured 0.5), and the mean absolute error was 0.18 eV (20% of the mean size) in rev-vdW-DF2, 0.33 (37%) in r²SCAN+rVV10, 0.18 (21%) in optB88-vdW and 0.27 (30%) in RPBE. These are too few for a pass.", "A lower arrangement may exist. A fragment that is no step's reactant has seldom had such a start.", "Of 161 random states and tops on covered faces, a search twice as long from another seed found one lower by over 0.1 eV for 29 (18%), by 1.12 eV at most, and only a higher one for 25. It found one for 1 of the 2 that had none.", "In 14 random cases with no spin in the narrower cells, VASP's r²SCAN+rVV10 gave the saddles' heights over their two ends within 0.008 eV of this program's on average (1.0% of their mean size), and 0.04 eV at worst."], "outcome": "The top is a saddle that was converged on DFT's forces, with a negative curvature along its mode. DFT relaxations from its two sides gave the structures before and after it. Those could stop at 0.05 eV/Å, so either may be a shelf and no true minimum.", "top_above_the_reactants_eV": {"covered": {"rev-vdW-DF2": 0.03, "r²SCAN+rVV10": 0.02, "optB88-vdW": 0.04, "RPBE": 0.03, "range": "0.02 eV, of values near zero (0.02 eV without RPBE)"}}, "top_above_the_free_molecule_eV": {"covered": {"rev-vdW-DF2": -4.75, "r²SCAN+rVV10": -5.33, "optB88-vdW": -5.07, "RPBE": -2.49, "range": "2.84 eV, 64% of their mean size (0.58 eV without RPBE)", "signs": "agree"}, "clean": {"rev-vdW-DF2": -4.17, "r²SCAN+rVV10": -4.51, "optB88-vdW": -4.67, "RPBE": -2.59}}, "rise_of_the_top_from_the_clean_face_eV": {"rev-vdW-DF2": -0.58, "r²SCAN+rVV10": -0.82, "optB88-vdW": -0.4, "RPBE": 0.1, "range": "0.92 eV, 194% of their mean size (0.42 eV without RPBE)", "signs": "differ, but only by RPBE's"}, "entrance": "PET-MAD pressed the molecule through the layer onto the slab and lifted it off in several ways, and DFT relaxed only the highest point of the lowest one or two, with the height of its centre held and springs that keep its bonds from stretching far, which can raise it. A point whose layer then moved by over 0.8 Å is passed over, so the easiest way in may be lower. It lay 5.4 Å from the slab, and at -0.94 eV against the free molecule in rev-vdW-DF2. So no clear barrier over the gas was seen, but the potential may hide one further in. The layer moved by up to 0.6 Å in that relaxation, so a point further in may lie higher.", "rates": {"about": "By transition-state theory, at kT/h over the highest in free energy of the top and the two sides, with no tunnelling, diffusion or count of equivalent paths. Where two fragments meet, a constant is per site, and is to be multiplied by both coverages. The adsorbate's atoms vibrate harmonically on a rigid slab, with imaginary modes and those under 50 cm⁻¹ raised to that, which understates the entropy of what is loosely bound. They leave out the layer's own vibrations and the entropy of its arrangements. The products apart have no energy here, so no rise to them is counted.", "°C": [200, 300, 400], "forward": {"rev-vdW-DF2_zero_point_change_to_the_top_eV": -0.01, "rev-vdW-DF2_prefactor_over_the_top_at_300_°C_per_s": "4.1e+12", "log10_rate_constant_per_s": {"rev-vdW-DF2": [12.4, 12.4, 12.5], "r²SCAN+rVV10": [12.5, 12.5, 12.5], "optB88-vdW": [12.3, 12.4, 12.4], "RPBE": [12.4, 12.4, 12.5], "range": [0.2, 0.1, 0.1], "range_without_RPBE": [0.2, 0.1, 0.1]}}, "from_the_gas": {"about": "Of an ideal gas that is trapped at every collision, and then either leaves or takes this step, on 15 sites a nm². It assumes a free way to where the path begins, which may be a ready hole in the layer, so the real chance may be orders of magnitude lower.", "collisions_per_site_and_s_at_10_Pa": [4600.0, 4200.0, 3900.0], "log10_chance_per_collision_if_the_way_in_is_free": {"rev-vdW-DF2": [0.0, 0.0, 0.0], "r²SCAN+rVV10": [0.0, 0.0, 0.0], "optB88-vdW": [0.0, 0.0, 0.0], "RPBE": [0.0, 0.0, 0.0], "range": [0.0, 0.0, 0.0], "range_without_RPBE": [0.0, 0.0, 0.0]}}}, "in_rev-vdW-DF2": {"apart": {"IrF6*": "Ir to 1 Ir; F to 1 Al (×3)"}, "along_the_path": {"before": {"eV_against_the_top_on_the_structures_mesh": -0.03, "parting_Ir1–F5_Å": 2.28, "bonded": "Ir to 1 Ir; F to 1 Al (×3)"}, "top": {"eV_against_the_top_on_the_structures_mesh": 0.0, "parting_Ir1–F5_Å": 2.57, "bonded": "Ir to 1 Ir; F to 1 Al (×3)"}, "after": {"eV_against_the_top_on_the_structures_mesh": -1.22, "parting_Ir1–F5_Å": 3.96, "bonded": "Ir to 1 Al and 1 Ir; F to 1 Al (×4); F to 2 Al and 1 Ir"}}, "at_the_top": {"bonds_to_the_slab_Å": {"Ir1–Ir(s)": [2.77], "F3–Al(s)": [1.78], "F5–Al(s)": [1.77], "F7–Al(s)": [1.8]}, "own_bonds_Å": {"Ir1–F2": 1.91, "Ir1–F3": 2.2, "Ir1–F4": 1.89, "Ir1–F6": 1.89, "Ir1–F7": 2.12}, "bader_charge_e": -2.33, "bader_charges_e": {"Ir1": 1.66, "F2": -0.57, "F3": -0.8, "F4": -0.52, "F5": -0.82, "F6": -0.5, "F7": -0.79}, "work_function_eV": {"the_layer_alone": 4.53, "with_it": 5.69}, "wavenumbers_cm-1": "86i 48 75 85 106 121 142 166 189 213 229 251 253 304 372 444 461 472 582 597 610", "to_the_nearest_spectators_Å": ["F2–H(l) 2.13", "F4–H(l) 2.29", "F5–H(l) 2.41"], "structure_Å": "Ir1 0.00 0.00 2.54; F2 -1.77 -0.41 3.14; F3 -1.10 1.78 1.86; F4 0.84 -1.27 3.66; F5 -0.22 -2.43 1.73; F6 0.49 1.46 3.64; F7 2.02 0.31 1.97; Ir(s) -0.29 -0.11 -0.21; Al(s) -1.13 2.34 0.17; Al(s) 0.60 -2.58 0.17; Al(s) 2.32 -0.10 0.24; H(l) -3.62 -0.22 2.10; H(l) 2.08 -2.77 2.45; H(l) -1.77 -4.06 2.60"}}, "notes_on_the_results": {"doubts": ["The clean face's top moves an atom of the slab by 1.42 Å, so it doesn't simply lie on the face as that was cut."]}, "run_times": ["a search for a fragment's layers with the learned potential PET-MAD (134 atoms): 3,719 s on 16 vCPUs (AMD EPYC).", "anneals by molecular dynamics, and relaxations with a learned potential, and not DFT (92 atoms): 114 s on one shared H100.", "relaxations with a learned potential, and not DFT (92 atoms): 2 s on one shared H100.", "rev-vdW-DF2 relaxation of a slab in our DFT code, 5 runs (92 atoms): 102 to 159 s each on 16 vCPUs (AMD EPYC).", "rev-vdW-DF2 single point on a slab in our DFT code, with a search for lower electronic states, 3 runs (92 to 99 atoms): 35 to 389 s each on 16 vCPUs (AMD EPYC, Intel Xeon).", "a search for a fragment's poses with the learned potential PET-MAD (71 atoms): 830 s on 16 vCPUs (AMD EPYC).", "a search for a step's saddles with the learned potential PET-MAD, 2 runs (71 to 99 atoms): 1,348 to 1,566 s each on 16 vCPUs (AMD EPYC, Intel Xeon).", "a search for a fragment's poses among spectators with the learned potential PET-MAD (99 atoms): 935 s on 16 vCPUs (Intel Xeon).", "rev-vdW-DF2 search for a saddle and its ends in our DFT code, with the learned potential PET-MAD choosing the steps (99 atoms): 876 s on 16 vCPUs (AMD EPYC).", "r²SCAN+rVV10 single point on a slab in our DFT code, with a search for lower electronic states, 2 runs (92 to 99 atoms): 132 to 174 s each on 16 vCPUs (AMD EPYC).", "optB88-vdW single point on a slab in our DFT code, with a search for lower electronic states, 2 runs (92 to 99 atoms): 63 to 85 s each on 16 vCPUs (AMD EPYC, Intel Xeon).", "RPBE single point on a slab in our DFT code, with a search for lower electronic states, 2 runs (92 to 99 atoms): 41 to 99 s each on 16 vCPUs (AMD EPYC, Intel Xeon).", "rev-vdW-DF2 force constants of an adsorbate by finite differences in our DFT code, 2 runs (99 atoms): 171 to 285 s each on 16 vCPUs (AMD EPYC)."]}